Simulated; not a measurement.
{"formula": "Zr4AgAu3", "space_group": "P4mm", "property": "Mössbauer parameters", "of": {"nucleus": "197Au"}, "method": {"name": "r²SCAN", "program": "dft", "known_error": "Those of linear gold(I) were 11 to 38% too small, and those of square-planar gold(III) up to 1.9 mm/s off, most of all where the measured one is near zero."}, "notes": ["Spin–orbit coupling is left out, which can move the gradients at and beside Au. In our tests it moved some heavy elements' by next to nothing, and Bi's in Bi₂Se₃ by over half.", "The line was fitted to shifts from −1.47 to +2.45 mm/s, so one outside that range may be further off."], "values": {"sites": {"Au1": {"isomer_shift_mm_per_s": null, "quadrupole_splitting_mm_per_s": -1.6, "Vzz_1e21_V_per_m2": -15.1, "asymmetry": 0, "Vzz_axis": "along c (towards a neighbouring Zr)"}, "Au2": {"isomer_shift_mm_per_s": null, "quadrupole_splitting_mm_per_s": -1.89, "Vzz_1e21_V_per_m2": -17.7, "asymmetry": 0.21, "Vzz_axis": "along c (towards a neighbouring Zr)"}}}, "structure": {"cell": {"a": 4.985, "c": 6.411}, "sites": [["Zr", "1a", 0, 0, 0], ["Zr", "1b", 0.5, 0.5, 0.0078], ["Zr", "2c", 0.5, 0, 0.7055], ["Ag", "1a", 0, 0, 0.4687], ["Au", "1b", 0.5, 0.5, 0.4819], ["Au", "2c", 0.5, 0, 0.2289]], "relaxed_in": "r²SCAN", "starting_structure": "a calculated one from the Open Quantum Materials Database"}, "ground_state": {"method": "r²SCAN", "program": "dft", "energy_above_hull_meV_per_atom": 0, "magnetic_order": "none"}, "notes_on_the_results": {"notes": ["The parameters are for atoms at rest. Velocities are for the γ ray of 77.3 keV. The splitting has the sign of eQVzz, for the ground level's tabulated quadrupole moment Q of +547 mb (Stone, IAEA, INDC(NDS)-0833, 2021). A site's number counts its element's sites in the structure's order.", "At Au1 the isomer shift comes out as +5.01 mm/s.", "At Au2 the isomer shift comes out as +5.14 mm/s.", "By Löwdin's projections in the DFT code, Au1's d orbitals hold 9.57 electrons, and dxy + dx²−y² − (dxz + dyz)/2 − dz² is +0.02, with z along the axis of Vzz; Au2's d orbitals hold 9.58 electrons, and dxy + dx²−y² − (dxz + dyz)/2 − dz² is +0.03, with z along the axis of Vzz. These counts move charge from anions to cations, so they compare only between sites with like neighbours, and to about 0.03 electron. A positive imbalance makes Vzz more positive, but uneven p orbitals, which aren't counted, often outweigh it.", "The isomer shift is against a source in Pt, from the density at the nucleus by a straight line that is fitted to the measured shifts of 12 sites. It misses those by nearly a fifth of their range, so the shift isn't given as a value."]}, "run_times": {"this_property": ["r²SCAN single point with electric field gradients (8 atoms, 2,592 k-points): 3.2 min on 4 vCPUs (Intel Xeon).", "r²SCAN single point with electric field gradients on a coarser k-mesh as a check (8 atoms, 1,134 k-points): 64 s on 4 vCPUs (Intel Xeon).", "r²SCAN single point (8 atoms, 588 k-points): 27 s on 4 vCPUs (AMD EPYC).", "Together these used 19 vCPU-minutes."]}}